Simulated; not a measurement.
{"formula": "BaSrMgAl", "space_group": "F-43m", "property": "plasma frequency and Fermi velocity", "method": {"name": "r²SCAN", "program": "The DFT code and BoltzTraP2 26.3.1", "known_error": "In our tests on 28 metals, its plasma frequencies missed the measured ones by 13% in the median and were mostly too high, most of all in the magnets Fe and FeSn, at 1.7 and 2.6 times the measured."}, "notes": ["BoltzTraP2 interpolated the bands from 328 irreducible k-points. The sums over the Fermi surface are at 300 K, without spin–orbit coupling. The plasma frequency is Drude's, unscreened. All electrons are taken to have one mean free path λ, which isn't calculated. Correlations that make electrons heavier are left out."], "values": {"plasma_frequency_eV": 3.67, "rms_fermi_velocity_1e5_m_per_s": 4.33, "resistivity_times_mean_free_path_1e-16_ohm_m2": 17.6}, "structure": {"cell": {"a": 8.306}, "sites": [["Ba", "4a", 0, 0, 0], ["Sr", "4b", 0.5, 0.5, 0.5], ["Mg", "4c", 0.25, 0.25, 0.25], ["Al", "4d", 0.75, 0.75, 0.75]], "relaxed_in": "r²SCAN", "starting_structure": "a calculated one from the Alexandria database"}, "ground_state": {"method": "r²SCAN", "program": "dft", "energy_above_hull_meV_per_atom": 103, "magnetic_order": "none"}, "notes_on_the_results": {"notes": ["On their own k-mesh, these sums have 0.99 states per eV and atom at the Fermi level."]}, "run_times": {"this_property": ["r²SCAN single point with band energies, 7 runs (4 atoms, 7×7×7 k-mesh): from 4 s (bands at 29 k-points) to 23 s (bands at 320 k-points) on 4 vCPUs (AMD EPYC), summing to 90 s.", "BoltzTraP2, band interpolation and Boltzmann transport, 4 runs (4 atoms, 4 bands): from 5 s (29 irreducible k-points) to 6 s (328 irreducible k-points) on 4 vCPUs (AMD EPYC), summing to 22 s.", "Together these used 7.5 vCPU-minutes."]}}